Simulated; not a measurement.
{"case": "Ga in place of Si at the interface of PtSi(001) on Si(001)", "method": "The results below are calculated by density functional theory, and not measured. Each follows the name of its functional. The learned potential PET-MAD relaxed 322 starting structures. From its lowest, undistorted sites and displacements of the best, r²SCAN in our DFT code (PAW, 500 eV, Gaussian smearing of 0.1 eV) relaxed 29 to 0.02 eV/Å on a shifted 2×2 k-mesh, and gave the listed sites' values on 4×4. The slab has a dipole correction. Its two ends are held, at the distance that PET-MAD's relaxation or else the clean cell gave, unless r²SCAN's stress across it was over 0.3 GPa and so reset that. HSE06, also in our DFT code, ran on the whole cell at r²SCAN's structures. Its value is its difference from r²SCAN on 2×2, added to r²SCAN's. Taking that on 2×2 with another shift instead moves the energies and shifts that are given by up to 0.03 eV. Band edges are the bulk crystal's in the same functional, placed in the cell by the potential at its atoms. A site has spin only where a moment is given. Nothing has spin–orbit coupling.", "check_against_measurements": "This method failed its check against measurements: r²SCAN missed 14 segregation and partition energies at silicides and germanides by 0.46 eV (root mean square), against 0.28 eV for guessing zero, though nearly all of those rest on one study each and about half weren't at equilibrium. Its shifts at the lowest site missed 22 measured changes in the effective barrier, mostly at unknown densities of dopant, by 0.26 eV, against 0.29 eV for guessing no change, and had the right sign for only 11 of the 15 that were 0.1 eV or more. No measurement tested the segregation energy from the semiconductor's interior, which site is lowest, the barriers themselves, or any value in HSE06 or at the lower density.", "numerical_checks": "In 24 cases at contacts, r²SCAN single points in VASP came within 0.08 eV of our DFT code's for one segregation energy each and any shift, and a finer k-mesh moved those by up to 0.04 eV. A longer search found no lower site for that energy but for a form of Se in Si that only a dense sheet can take. A slab thinner by a fifth moved four dopants' energies at one contact by up to 0.07 eV from the semiconductor's interior and 0.13 eV from the metal's.", "limits": "This is one ordered interface at 0 K, with one dopant atom in each cell. It has no steps, dislocations, vacancies, clusters or second phases, which can dominate a real sample, and nothing tests whether so much of the dopant would dissolve.", "interface": "Calculated figures here are r²SCAN's, unless another method is named. PtSi (MnP type, space group Pnma, with a = 5.61, b = 3.61 and c = 5.95 Å before straining) is laid with its (001) face on Si(001), and its [0 1 0] direction along the semiconductor's [1 0 0]. The semiconductor has r²SCAN's own lattice, and the contact is strained to fit it, by +0.5% along that direction and −3.0% across it. That leaves it under a mean compression of 2.9 GPa, which a relaxed film lacks. That stress raises a dopant's energy inside the contact by about 0.09 eV for each 5 Å³ that it adds, and does the opposite for one that shrinks the crystal. This orientation was picked because it fits a small cell, and needn't be the one in which a real film grows. Inside the contact, atoms have relaxed 0.07 Å (root mean square) off the strained crystal's sites. The Si ends in a plane of 8 Si, with 2 bonds between those atoms. The next plane has 2 Si, and the one over it 6 Si. The bonds from the semiconductor to the contact, up to 1.2 times the sum of the covalent radii, are 10 Si–Si of 2.32 to 2.49 Å and 2 Si–Pt of 2.44 Å. The contact lacks 1 Pt, whose site 2.6 Å over the boundary is empty. The slab has 29 Å of the semiconductor under 15 Å of the contact. The contact's far face is held on the strained crystal's sites, and is bare. Hydrogen closes every bond of the semiconductor's far face. The learned potential PET-MAD searched over where each crystal ends and how the two lie, with single atoms of Pt and Si added or removed, and r²SCAN relaxed 10 of its lowest structures. The lowest of those was taken. Short anneals with that potential then found no lower arrangement of the same atoms. The search may have missed a lower structure, and kept only abrupt ones, so any mixing or further reaction of the two crystals is left out. The structure wasn't compared with a measured one.", "definitions": "The segregation energy is that of the cell with Ga on the lowest site found at the interface, less that with it on the lowest found in one side's interior, both in place of Si. It is negative where the dopant prefers the interface, which reaches from about 3.7 Å under the boundary to 3.6 Å over it. The boundary is the height at which Si, below, meets PtSi. The energies in sites count from that lowest site at the interface. Every cell is neutral and has one dopant, so in an interior too the dopants form a sheet. Its carriers can pass to the other side, 1 to 2 nm away, so that reference isn't a bulk crystal's at a set Fermi level. The shift is the doped cell's barrier for electrons less the clean cell's, from the electrostatic potential at the deep atoms of each side, so that it includes any band bending in the first 1 to 2 nm. The barrier for holes changes by as much the other way. A barrier lies between the Fermi level and a band edge of bulk Si, and is negative where the Fermi level is in that band. Ga was also tried in place of Pt or as an interstitial, with DFT only where the potential put that near the lowest. Sites that replace different atoms are compared at the chemical potentials that the crystals Si and PtSi set.", "warnings": ["There is no value at a lower density, so how far the results are from a lone dopant's is untested.", "Some of these results are doubtful; see the notes after them."], "dopant_density_in_1e14_per_cm2": 0.84, "segregation_energy_eV": {"from the interior of Si": {"r2SCAN": -1.19, "HSE06": -1.47}, "from the interior of PtSi": {"r2SCAN": 0.04, "HSE06": 0.06}}, "electron_barrier_shift_eV": {"r2SCAN": -0.01, "HSE06": -0.01}, "lowest_site_at_the_interface": {"relaxed_in": "r2SCAN", "place": "the second atomic layer of PtSi", "sort": "in place of Si", "height_over_the_boundary_A": 1.1, "neighbours": "2 Si at 2.45 to 2.69 Å and 3 Pt at 2.50 to 2.78 Å", "replaces_atom": 227, "moved_off_that_site_A": 0.4}, "partition_energy_eV": {"inside PtSi less inside Si": {"r2SCAN": -1.23, "HSE06": -1.53}}, "barriers_eV": {"r2SCAN": {"clean": {"for electrons": 0.75, "for holes": 0.03}, "doped": {"for electrons": 0.74, "for holes": 0.04}}, "HSE06": {"clean": {"for electrons": 1.0, "for holes": 0.15}, "doped": {"for electrons": 0.99, "for holes": 0.16}}}, "sites": [{"relaxed_in": "r2SCAN", "place": "the interior of Si", "sort": "in place of Si", "height_over_the_boundary_A": -15.6, "neighbours": "4 Si at 2.38 to 2.39 Å", "replaces_atom": 83, "counts_as_the_interface": false, "energy_eV": {"r2SCAN": 1.19, "HSE06": 1.47}}, {"relaxed_in": "r2SCAN", "place": "the seventh atomic layer of Si", "sort": "in place of Si", "height_over_the_boundary_A": -8.8, "neighbours": "4 Si at 2.38 to 2.39 Å", "replaces_atom": 133, "counts_as_the_interface": false, "energy_eV": {"r2SCAN": 1.18}}, {"relaxed_in": "r2SCAN", "place": "the third atomic layer of Si", "sort": "in place of Si", "height_over_the_boundary_A": -3.2, "neighbours": "4 Si at 2.40 to 2.45 Å", "replaces_atom": 180, "counts_as_the_interface": true, "energy_eV": {"r2SCAN": 0.86, "HSE06": 1.01}, "electron_barrier_shift_eV": {"r2SCAN": 0.04, "HSE06": 0.15}}, {"relaxed_in": "r2SCAN", "place": "the first atomic layer of Si", "sort": "in place of Si", "height_over_the_boundary_A": -0.4, "neighbours": "4 Si at 2.46 to 2.58 Å and 2 Pt at 2.95 to 3.08 Å", "replaces_atom": 192, "counts_as_the_interface": true, "energy_eV": {"r2SCAN": 0.23}, "electron_barrier_shift_eV": {"r2SCAN": 0.04}}, {"relaxed_in": "r2SCAN", "place": "the second atomic layer of PtSi", "sort": "in place of Si", "height_over_the_boundary_A": 1.1, "neighbours": "2 Si at 2.45 to 2.69 Å and 3 Pt at 2.50 to 2.78 Å", "replaces_atom": 227, "moved_off_that_site_A": 0.4, "counts_as_the_interface": true, "energy_eV": {"r2SCAN": 0.0, "HSE06": 0.0}, "electron_barrier_shift_eV": {"r2SCAN": -0.01, "HSE06": -0.01}}, {"relaxed_in": "r2SCAN", "place": "the second atomic layer of PtSi", "sort": "in place of Si", "height_over_the_boundary_A": 1.4, "neighbours": "1 Si at 2.45 Å and 3 Pt at 2.54 to 2.63 Å", "replaces_atom": 234, "counts_as_the_interface": true, "energy_eV": {"r2SCAN": 0.06}, "electron_barrier_shift_eV": {"r2SCAN": 0.04}}, {"relaxed_in": "r2SCAN", "place": "the fourth atomic layer of PtSi", "sort": "in place of Si", "height_over_the_boundary_A": 2.8, "neighbours": "5 Pt at 2.44 to 2.93 Å", "replaces_atom": 219, "counts_as_the_interface": true, "energy_eV": {"r2SCAN": 0.03, "HSE06": -0.02}, "electron_barrier_shift_eV": {"r2SCAN": -0.1, "HSE06": -0.16}}, {"relaxed_in": "r2SCAN", "place": "the fourth atomic layer of PtSi", "sort": "in place of Si", "height_over_the_boundary_A": 3.0, "neighbours": "6 Pt at 2.49 to 2.72 Å", "replaces_atom": 212, "counts_as_the_interface": true, "energy_eV": {"r2SCAN": 0.15}, "electron_barrier_shift_eV": {"r2SCAN": -0.09}}, {"relaxed_in": "r2SCAN", "place": "the interior of PtSi", "sort": "in place of Si", "height_over_the_boundary_A": 7.2, "neighbours": "6 Pt at 2.52 to 2.70 Å", "replaces_atom": 282, "counts_as_the_interface": false, "energy_eV": {"r2SCAN": -0.04, "HSE06": -0.06}}, {"relaxed_in": "r2SCAN", "place": "the interior of PtSi", "sort": "in place of Si", "height_over_the_boundary_A": 9.2, "neighbours": "6 Pt at 2.52 to 2.70 Å", "replaces_atom": 294, "counts_as_the_interface": false, "energy_eV": {"r2SCAN": -0.04}}], "change_in_an_electrons_potential_energy": {"about": "In r²SCAN, with the dopant on that lowest site: the median over the other atoms in slices of 4 Å, against the deep atoms of Si.", "height_over_the_boundary_A": [-29, -27, -22, -18, -14, -10, -6, -2, 2, 6, 10, 14], "eV": [0.0, 0.0, 0.0, 0.0, 0.0, 0.0, 0.0, 0.01, 0.02, 0.0, 0.0, 0.01]}, "structures": {"about": "Cartesian positions in Å, both relaxed in r²SCAN. The doped one has the lowest site at the interface, and began from PET-MAD's relaxed structure. Atoms count from 1.", "cell": [[7.6993, 7.6993, 0.0], [-7.6993, 7.6993, 0.0], [0.0, 0.0, 58.7705]], "boundary_z": 37.02, "held_atoms": [1, 2, 9, 10, 17, 18, 25, 26, 33, 34, 41, 42, 49, 50, 57, 58, 65, 66, 67, 68, 69, 70, 71, 72, 73, 74, 75, 76, 77, 78, 79, 80, 245, 246, 247, 248, 258, 259, 260, 261, 271, 272, 273, 274, 284, 285, 286, 287, 297, 298, 299, 300, 310, 311, 312, 313], "clean": ["Si 7.388 7.701 7.873", "Si 0.037 1.927 9.159", "Si -5.742 5.777 10.518", "Si -5.779 7.702 11.878", "Si 3.845 11.553 13.239", "Si -3.850 5.779 14.600", "Si -1.925 1.930 15.961", "Si -1.925 3.855 17.322", "Si -0.311 3.851 7.873", "Si 0.037 5.776 9.159", "Si -5.742 9.627 10.518", "Si 1.921 3.853 11.878", "Si -3.854 7.703 13.239", "Si -3.850 9.629 14.600", "Si -1.925 5.780 15.960", "Si -1.925 7.705 17.322", "Si 3.539 11.551 7.873", "Si -3.813 5.776 9.159", "Si -1.892 1.928 10.518", "Si -1.929 3.853 11.878", "Si 7.695 7.703 13.239", "Si -0.001 1.929 14.599", "Si -5.775 5.780 15.960", "Si -5.775 7.705 17.321", "Si -4.161 7.701 7.873", "Si -3.813 9.626 9.159", "Si -1.892 5.777 10.518", "Si -1.929 7.702 11.878", "Si -0.004 3.854 13.239", "Si 0.000 5.779 14.599", "Si 1.924 1.930 15.960", "Si 1.924 3.855 17.322", "Si 3.538 3.851 7.873", "Si 3.886 5.776 9.159", "Si -1.892 9.627 10.518", "Si -1.929 11.552 11.878", "Si -0.004 7.703 13.239", "Si -0.001 9.629 14.599", "Si 1.924 5.780 15.961", "Si 1.924 7.705 17.322", "Si 3.538 7.701 7.873", "Si 3.886 9.626 9.159", "Si -1.892 13.477 10.518", "Si 5.770 7.702 11.878", "Si -0.004 11.553 13.239", "Si -0.001 13.478 14.599", "Si 1.924 9.629 15.960", "Si 1.924 11.555 17.322", "Si -0.311 7.701 7.873", "Si 0.037 9.626 9.159", "Si 1.957 5.777 10.518", "Si 1.921 7.703 11.878", "Si 3.845 3.854 13.239", "Si 3.849 5.779 14.600", "Si -1.925 9.629 15.961", "Si -1.925 11.555 17.322", "Si -0.311 11.551 7.873", "Si 0.037 13.476 9.159", "Si 1.957 9.627 10.518", "Si 1.921 11.552 11.878", "Si 3.845 7.703 13.239", "Si 3.849 9.629 14.600", "Si 5.774 5.780 15.960", "Si 5.774 7.705 17.322", "H 5.915 7.701 7.670", "H -7.444 7.701 6.500", "H 0.256 3.851 6.500", "H -1.784 3.851 7.670", "H -3.594 3.851 6.500", "H 2.065 11.551 7.670", "H -3.594 7.701 6.500", "H -5.634 7.701 7.670", "H 2.065 3.851 7.670", "H -3.594 11.551 6.500", "H 4.105 7.701 6.500", "H 2.065 7.701 7.670", "H 0.256 7.701 6.500", "H -1.784 7.701 7.670", "H 0.256 11.551 6.500", "H -1.784 11.551 7.670", "Si 0.000 0.006 18.683", "Si 0.000 1.931 20.044", "Si -5.773 5.782 21.406", "Si -5.771 7.707 22.766", "Si -3.847 3.858 24.129", "Si -3.846 5.784 25.489", "Si -1.915 1.934 26.848", "Si -1.909 3.861 28.206", "Si 0.001 15.401 29.560", "Si 0.000 3.856 18.683", "Si 0.001 5.781 20.044", "Si 1.926 1.932 21.404", "Si 1.927 3.857 22.764", "Si -3.847 7.709 24.129", "Si -3.844 9.634 25.490", "Si -1.916 5.784 26.846", "Si -1.918 7.703 28.215", "Si 0.007 3.853 29.586", "Si -3.850 3.856 18.682", "Si -3.849 5.780 20.043", "Si -1.924 1.932 21.406", "Si -1.923 3.858 22.767", "Si 0.003 0.008 24.125", "Si 0.005 1.933 25.485", "Si -5.773 5.782 26.847", "Si -5.772 7.709 28.203", "Si 3.857 11.541 29.546", "Si -3.850 7.705 18.682", "Si -3.849 9.631 20.043", "Si -1.925 5.781 21.404", "Si -1.924 7.706 22.765", "Si 0.003 3.859 24.126", "Si 0.006 5.784 25.487", "Si 1.930 1.936 26.847", "Si 1.927 3.855 28.216", "Si -3.851 7.690 29.564", "Si 3.850 3.856 18.683", "Si 3.850 5.782 20.043", "Si -1.925 9.632 21.405", "Si -1.925 11.558 22.765", "Si 0.000 7.708 24.125", "Si -0.004 9.632 25.486", "Si 1.925 5.785 26.858", "Si 1.925 7.717 28.214", "Si 3.853 3.867 29.574", "Si 3.849 7.706 18.683", "Si 3.850 9.631 20.044", "Si 5.774 5.783 21.405", "Si 5.774 7.708 22.768", "Si -0.002 11.558 24.127", "Si 0.000 13.483 25.488", "Si 1.916 9.636 26.847", "Si 1.917 11.558 28.210", "Si 3.849 7.732 29.575", "Si 0.000 7.706 18.683", "Si 0.000 9.631 20.044", "Si 1.926 5.783 21.405", "Si 1.926 7.709 22.766", "Si 3.850 3.858 24.127", "Si 3.846 5.782 25.489", "Si -1.922 9.635 26.859", "Si -1.921 11.568 28.214", "Si 0.005 7.715 29.582", "Si 0.000 11.556 18.683", "Si 0.001 13.481 20.045", "Si 1.926 9.633 21.405", "Si 1.926 11.557 22.768", "Si 3.849 7.710 24.131", "Si 3.851 9.636 25.495", "Si 5.770 5.785 26.845", "Si 5.772 7.707 28.208", "Si -0.003 11.584 29.586", "Si -0.026 1.907 30.930", "Si 1.952 13.450 32.328", "Si -5.702 7.692 33.640", "Si -3.805 3.866 35.079", "Si -3.688 5.878 36.308", "Si 0.020 5.785 30.943", "Si -5.782 9.588 32.236", "Si 1.932 3.808 33.561", "Si -3.766 7.810 35.014", "Si -3.224 9.709 36.348", "Si -3.864 5.743 30.907", "Si 5.778 9.621 32.353", "Si -1.896 3.865 33.688", "Si -7.620 7.648 34.977", "Si 0.213 1.956 36.176", "Si -3.842 9.621 30.907", "Si -1.943 5.735 32.245", "Si -1.926 7.652 33.565", "Si 0.083 3.948 34.993", "Si 0.628 5.841 36.339", "Si 3.851 5.810 30.923", "Si -1.924 9.634 32.275", "Si -1.957 11.607 33.585", "Si -0.029 7.664 34.933", "Si -0.787 9.536 36.165", "Si 3.867 9.655 30.955", "Si 5.760 5.849 32.297", "Si 5.735 7.719 33.777", "Si -0.129 11.524 35.057", "Si -0.045 13.456 36.441", "Si 0.006 9.655 30.932", "Si 1.953 5.812 32.312", "Si 1.931 7.794 33.654", "Si 3.827 3.830 34.933", "Si 3.072 5.700 36.180", "Si 0.013 13.511 30.965", "Si 1.931 9.691 32.297", "Si 1.902 11.555 33.764", "Si 3.755 7.747 35.186", "Si 3.790 9.749 36.647", "Pt 0.093 6.270 38.673", "Pt 3.129 5.503 41.977", "Pt -2.775 11.153 42.594", "Pt 1.738 3.977 39.508", "Si 2.109 6.350 39.981", "Si 3.740 4.859 38.265", "Si -4.591 10.529 41.111", "Pt -3.806 10.092 38.690", "Pt -0.753 9.310 41.949", "Pt 1.087 7.320 42.585", "Pt -2.132 7.778 39.494", "Si -1.748 10.164 39.949", "Si -0.088 8.738 38.258", "Si -0.755 6.728 41.108", "Si 6.038 9.318 37.501", "Pt -2.739 3.463 39.058", "Pt 0.606 2.972 42.001", "Pt -5.290 8.627 42.569", "Pt -0.483 1.854 39.667", "Si -0.611 4.237 40.066", "Si 1.564 1.822 38.108", "Si -7.222 8.011 41.266", "Si 2.033 13.358 37.536", "Pt -6.547 7.315 39.065", "Pt -3.389 6.690 41.875", "Pt -1.451 4.789 42.484", "Si -4.453 7.938 39.997", "Si -2.215 5.683 38.151", "Si -3.489 4.249 41.149", "Pt 2.264 8.470 38.983", "Pt 5.771 8.152 41.946", "Pt -0.234 13.695 42.609", "Pt 4.494 6.758 39.697", "Si 4.357 9.133 40.195", "Si 6.459 7.060 38.195", "Si -2.095 13.064 41.233", "Pt -1.598 12.302 38.996", "Pt 1.892 11.986 41.955", "Pt 3.638 9.868 42.587", "Pt 0.654 10.643 39.713", "Si 0.496 13.011 40.188", "Si 2.595 11.126 38.342", "Si 1.773 9.237 41.227", "Si 1.165 4.891 43.258", "Pt -0.154 6.008 44.914", "Pt 3.211 5.586 47.955", "Pt -2.737 11.175 48.561", "Pt 1.944 4.250 45.627", "Si 1.220 4.907 49.340", "Si 1.852 6.658 46.273", "Si 3.841 4.803 44.258", "Si -4.641 10.587 47.260", "Pt -0.097 6.026 50.924", "Pt 1.828 4.101 51.614", "Si 1.853 6.643 52.270", "Si 3.778 4.718 50.268", "Si -2.737 8.671 43.203", "Pt -3.993 9.844 44.934", "Pt -0.635 9.436 47.956", "Pt 1.109 7.326 48.557", "Pt -1.909 8.081 45.610", "Si -2.631 8.755 49.337", "Si -2.002 10.489 46.275", "Si -0.016 8.648 44.250", "Si -0.800 6.741 47.256", "Pt -3.946 9.876 50.924", "Pt -2.021 7.951 51.614", "Si -1.996 10.492 52.270", "Si -0.071 8.567 50.268", "Si -1.404 2.366 43.216", "Pt -2.714 3.455 44.885", "Pt 0.645 3.017 47.959", "Pt -5.308 8.605 48.561", "Pt -0.613 1.698 45.609", "Si -1.346 2.341 49.339", "Si -0.722 4.101 46.263", "Si 1.294 2.256 44.241", "Si -7.219 8.039 47.262", "Pt -2.663 3.460 50.924", "Pt -0.738 1.535 51.614", "Si -0.713 4.076 52.270", "Si 1.212 2.151 50.268", "Si -5.297 6.191 43.237", "Pt -6.585 7.283 44.915", "Pt -3.208 6.861 47.957", "Pt -1.457 4.755 48.557", "Pt -4.468 5.541 45.592", "Si -5.197 6.188 49.341", "Si -4.574 7.943 46.271", "Si -2.571 6.098 44.188", "Si -3.363 4.194 47.247", "Pt -6.513 7.309 50.924", "Pt -4.588 5.385 51.614", "Si -4.563 7.926 52.270", "Si -2.638 6.001 50.268", "Si 3.737 7.454 43.221", "Pt 2.404 8.555 44.925", "Pt 5.777 8.159 47.954", "Pt -0.178 13.740 48.551", "Pt 4.525 6.826 45.604", "Si 3.786 7.479 49.333", "Si 4.422 9.238 46.248", "Si 6.399 7.413 44.230", "Si -2.083 13.161 47.250", "Pt 2.470 8.593 50.924", "Pt 4.395 6.668 51.614", "Si 4.420 9.209 52.270", "Si 6.345 7.284 50.268", "Si -0.152 11.267 43.215", "Pt -1.460 12.380 44.933", "Pt 1.931 12.009 47.949", "Pt 3.676 9.900 48.542", "Pt 0.671 10.666 45.599", "Si -0.060 11.325 49.337", "Si 0.550 13.070 46.258", "Si 2.553 11.247 44.225", "Si 1.770 9.313 47.250", "Pt -1.380 12.442 50.924", "Pt 0.545 10.517 51.614", "Si 0.570 13.059 52.270", "Si 2.495 11.134 50.268"], "doped": ["Si 7.388 7.701 7.905", "Si 0.037 1.927 9.191", "Si -5.742 5.776 10.550", "Si -5.779 7.700 11.910", "Si 3.845 11.550 13.270", "Si -3.851 5.775 14.631", "Si -1.926 1.925 15.992", "Si -1.926 3.849 17.352", "Si -0.311 3.851 7.905", "Si 0.037 5.776 9.191", "Si -5.742 9.625 10.550", "Si 1.920 3.851 11.910", "Si -3.854 7.700 13.270", "Si -3.851 9.625 14.631", "Si -1.926 5.774 15.992", "Si -1.926 7.699 17.352", "Si 3.539 11.551 7.905", "Si -3.813 5.776 9.191", "Si -1.892 1.926 10.550", "Si -1.930 3.851 11.910", "Si 7.695 7.700 13.270", "Si -0.001 1.925 14.631", "Si -5.776 5.774 15.992", "Si -5.776 7.699 17.352", "Si -4.161 7.701 7.905", "Si -3.813 9.626 9.191", "Si -1.892 5.776 10.550", "Si -1.930 7.700 11.910", "Si -0.005 3.850 13.270", "Si -0.001 5.775 14.631", "Si 1.924 1.925 15.992", "Si 1.923 3.849 17.353", "Si 3.538 3.851 7.905", "Si 3.886 5.776 9.191", "Si -1.892 9.625 10.550", "Si -1.930 11.550 11.910", "Si -0.005 7.700 13.270", "Si -0.001 9.624 14.631", "Si 1.924 5.774 15.992", "Si 1.923 7.699 17.352", "Si 3.538 7.701 7.905", "Si 3.886 9.626 9.191", "Si -1.892 13.475 10.550", "Si 5.770 7.700 11.910", "Si -0.005 11.550 13.270", "Si -0.001 13.474 14.631", "Si 1.923 9.624 15.992", "Si 1.923 11.549 17.353", "Si -0.311 7.701 7.905", "Si 0.037 9.626 9.191", "Si 1.957 5.776 10.550", "Si 1.920 7.700 11.910", "Si 3.845 3.850 13.270", "Si 3.848 5.775 14.631", "Si -1.926 9.624 15.992", "Si -1.926 11.549 17.353", "Si -0.311 11.551 7.905", "Si 0.037 13.476 9.191", "Si 1.957 9.625 10.550", "Si 1.920 11.550 11.910", "Si 3.845 7.700 13.270", "Si 3.848 9.625 14.631", "Si 5.773 5.774 15.992", "Si 5.773 7.699 17.352", "H 5.915 7.701 7.703", "H -7.444 7.701 6.532", "H 0.256 3.851 6.532", "H -1.784 3.851 7.702", "H -3.594 3.851 6.532", "H 2.065 11.551 7.702", "H -3.594 7.701 6.532", "H -5.634 7.701 7.703", "H 2.065 3.851 7.702", "H -3.594 11.551 6.532", "H 4.105 7.701 6.533", "H 2.065 7.701 7.702", "H 0.256 7.701 6.532", "H -1.784 7.701 7.702", "H 0.256 11.551 6.532", "H -1.784 11.551 7.702", "Si -0.001 -0.001 18.713", "Si -0.001 1.923 20.075", "Si -5.775 5.772 21.436", "Si -5.774 7.696 22.797", "Si -3.850 3.847 24.158", "Si -3.848 5.771 25.519", "Si -1.920 1.921 26.874", "Si -1.919 3.844 28.234", "Si 0.000 15.384 29.587", "Si -0.001 3.848 18.714", "Si -0.001 5.773 20.074", "Si 1.924 1.922 21.435", "Si 1.925 3.847 22.794", "Si -3.849 7.697 24.158", "Si -3.847 9.623 25.519", "Si -1.920 5.770 26.877", "Si -1.923 7.690 28.242", "Si -0.003 3.829 29.608", "Si -3.851 3.848 18.713", "Si -3.851 5.773 20.074", "Si -1.926 1.922 21.437", "Si -1.925 3.848 22.797", "Si 0.000 -0.005 24.158", "Si 0.003 1.922 25.514", "Si -5.772 5.769 26.880", "Si -5.770 7.697 28.235", "Si 3.851 11.528 29.583", "Si -3.851 7.698 18.713", "Si -3.851 9.623 20.074", "Si -1.926 5.772 21.434", "Si -1.926 7.696 22.795", "Si 0.002 3.848 24.155", "Si 0.004 5.772 25.518", "Si 1.928 1.922 26.876", "Si 1.923 3.839 28.247", "Si -3.849 7.680 29.601", "Si 3.848 3.849 18.714", "Si 3.849 5.774 20.074", "Si -1.926 9.622 21.436", "Si -1.926 11.548 22.796", "Si -0.002 7.695 24.156", "Si -0.007 9.620 25.516", "Si 1.923 5.770 26.888", "Si 1.923 7.703 28.242", "Si 3.845 3.842 29.612", "Si 3.848 7.699 18.713", "Si 3.849 9.623 20.075", "Si 5.773 5.774 21.435", "Si 5.772 7.697 22.799", "Si -0.003 11.547 24.158", "Si -0.002 13.469 25.522", "Si 1.914 9.622 26.876", "Si 1.915 11.542 28.240", "Si 3.852 7.718 29.597", "Si -0.001 7.699 18.713", "Si -0.001 9.623 20.074", "Si 1.924 5.773 21.435", "Si 1.924 7.698 22.796", "Si 3.848 3.847 24.156", "Si 3.843 5.769 25.518", "Si -1.926 9.621 26.886", "Si -1.930 11.549 28.247", "Si 0.000 7.700 29.607", "Si -0.002 11.548 18.714", "Si -0.001 13.473 20.075", "Si 1.924 9.623 21.435", "Si 1.924 11.547 22.798", "Si 3.846 7.697 24.160", "Si 3.847 9.622 25.521", "Si 5.765 5.768 26.877", "Si 5.773 7.694 28.232", "Si -0.007 11.569 29.611", "Si -0.025 1.886 30.959", "Si 1.940 13.447 32.371", "Si -5.757 7.661 33.739", "Si -3.805 3.823 35.103", "Si -3.628 5.851 36.312", "Si 0.003 5.761 30.955", "Si -5.801 9.548 32.293", "Si 1.950 3.800 33.563", "Si -3.777 7.798 35.049", "Si -3.219 9.701 36.380", "Si -3.875 5.736 30.944", "Si 5.784 9.594 32.384", "Si -1.892 3.839 33.710", "Si -7.682 7.587 35.127", "Si 0.195 1.982 36.196", "Si -3.850 9.601 30.965", "Si -1.952 5.718 32.275", "Si -1.942 7.640 33.592", "Si 0.106 3.951 34.985", "Si 0.631 5.834 36.354", "Si 3.855 5.795 30.941", "Si -1.916 9.630 32.321", "Si -1.934 11.611 33.640", "Si -0.036 7.645 34.946", "Si -0.784 9.525 36.174", "Si 3.871 9.635 30.983", "Si 5.764 5.833 32.323", "Si 5.734 7.689 33.810", "Si -0.082 11.511 35.105", "Si -0.063 13.353 36.645", "Si 0.000 9.642 30.955", "Si 1.943 5.786 32.299", "Si 1.900 7.754 33.631", "Si 3.830 3.816 34.958", "Si 3.067 5.682 36.195", "Si 0.012 13.494 30.992", "Si 1.928 9.672 32.311", "Si 1.913 11.536 33.779", "Si 3.717 7.701 35.136", "Si 3.736 9.625 36.593", "Pt 0.117 6.295 38.673", "Pt 3.099 5.457 42.016", "Pt -2.749 11.167 42.561", "Pt 1.768 4.019 39.527", "Si 1.991 6.478 40.131", "Si 3.782 4.895 38.287", "Si -4.604 10.549 41.119", "Pt -3.791 10.106 38.727", "Pt -0.746 9.328 41.919", "Pt 1.100 7.323 42.561", "Pt -2.068 7.866 39.519", "Si -1.776 10.402 39.991", "Si -0.073 8.769 38.265", "Si -0.776 6.733 41.125", "Si 5.962 9.666 37.456", "Pt -2.690 3.565 39.117", "Pt 0.565 2.954 41.960", "Pt -5.313 8.622 42.536", "Pt -0.572 1.707 39.683", "Si -0.571 4.240 40.078", "Si 1.519 1.872 38.157", "Si -7.233 7.939 41.246", "Si 2.127 13.312 37.561", "Pt -6.385 7.295 39.044", "Pt -3.355 6.744 41.891", "Pt -1.454 4.805 42.540", "Si -4.387 7.989 40.013", "Si -2.187 5.750 38.178", "Si -3.488 4.297 41.193", "Pt 2.314 8.542 38.954", "Pt 5.740 8.126 41.968", "Pt -0.237 13.685 42.628", "Pt 4.358 6.738 39.787", "Si 4.397 9.182 40.202", "Ga 6.138 7.323 38.136", "Si -2.064 13.076 41.190", "Pt -1.403 12.540 38.872", "Pt 1.899 11.968 41.980", "Pt 3.638 9.865 42.601", "Pt 0.654 10.659 39.705", "Si 0.603 13.040 40.222", "Si 2.666 11.064 38.352", "Si 1.771 9.271 41.225", "Si 1.126 4.860 43.258", "Pt -0.140 6.021 44.922", "Pt 3.213 5.583 47.958", "Pt -2.741 11.172 48.559", "Pt 1.935 4.237 45.624", "Si 1.220 4.903 49.340", "Si 1.854 6.654 46.280", "Si 3.844 4.790 44.264", "Si -4.645 10.592 47.256", "Pt -0.097 6.026 50.924", "Pt 1.828 4.101 51.614", "Si 1.853 6.643 52.271", "Si 3.778 4.718 50.268", "Si -2.723 8.704 43.202", "Pt -3.990 9.858 44.901", "Pt -0.631 9.440 47.957", "Pt 1.108 7.320 48.562", "Pt -1.901 8.101 45.607", "Si -2.626 8.757 49.339", "Si -2.005 10.500 46.275", "Si -0.014 8.667 44.231", "Si -0.799 6.750 47.256", "Pt -3.946 9.876 50.924", "Pt -2.021 7.951 51.614", "Si -1.996 10.492 52.271", "Si -0.071 8.567 50.268", "Si -1.421 2.362 43.218", "Pt -2.718 3.451 44.901", "Pt 0.640 3.012 47.962", "Pt -5.305 8.609 48.553", "Pt -0.611 1.699 45.610", "Si -1.349 2.341 49.339", "Si -0.719 4.107 46.266", "Si 1.285 2.241 44.223", "Si -7.219 8.042 47.260", "Pt -2.663 3.460 50.924", "Pt -0.738 1.535 51.614", "Si -0.713 4.076 52.271", "Si 1.212 2.151 50.268", "Si -5.276 6.192 43.238", "Pt -6.582 7.284 44.910", "Pt -3.201 6.872 47.953", "Pt -1.455 4.761 48.557", "Pt -4.459 5.553 45.601", "Si -5.193 6.195 49.338", "Si -4.569 7.956 46.260", "Si -2.568 6.123 44.206", "Si -3.363 4.196 47.255", "Pt -6.513 7.309 50.924", "Pt -4.588 5.385 51.614", "Si -4.563 7.926 52.271", "Si -2.638 6.001 50.268", "Si 3.730 7.433 43.237", "Pt 2.395 8.549 44.924", "Pt 5.775 8.159 47.954", "Pt -0.174 13.744 48.550", "Pt 4.516 6.824 45.613", "Si 3.787 7.478 49.335", "Si 4.417 9.235 46.252", "Si 6.398 7.412 44.243", "Si -2.081 13.160 47.255", "Pt 2.470 8.593 50.924", "Pt 4.395 6.668 51.614", "Si 4.420 9.209 52.271", "Si 6.345 7.284 50.268", "Si -0.146 11.262 43.236", "Pt -1.457 12.396 44.936", "Pt 1.935 12.015 47.951", "Pt 3.672 9.898 48.543", "Pt 0.673 10.673 45.609", "Si -0.058 11.328 49.337", "Si 0.561 13.077 46.262", "Si 2.561 11.249 44.248", "Si 1.767 9.307 47.252", "Pt -1.380 12.442 50.924", "Pt 0.545 10.517 51.614", "Si 0.570 13.059 52.271", "Si 2.495 11.134 50.268"]}, "notes_on_the_results": {"warnings": ["In r²SCAN the Fermi level of the clean and doped cells lies at or past a band edge of Si. Carriers then limit the shift, which depends on the method's gap and the slab's thickness."]}, "run_times": ["r²SCAN relaxation in our DFT code, 34 runs (313 to 314 atoms): 624 to 1,186 s each on 16 vCPUs (AMD EPYC).", "search of the dopant's sites with the learned potential PET-MAD (313 atoms): 2,660 s on 16 vCPUs (AMD EPYC).", "r²SCAN single point in our DFT code, 14 runs (2 to 313 atoms): 3 to 463 s each on 16 vCPUs (AMD EPYC).", "r²SCAN single point in our DFT code, 14 runs (313 atoms): 430 to 2,361 s each on 32 vCPUs (AMD EPYC).", "HSE06 single point in our DFT code, 12 runs (313 atoms): 331 to 1,221 s each on 60 vCPUs (AMD EPYC, Intel Xeon).", "r²SCAN band edges of a bulk crystal in our DFT code, 2 runs (2 atoms): 5 s each on 16 vCPUs (AMD EPYC).", "HSE06 band edges of a bulk crystal in our DFT code (2 atoms): 7 s on 16 vCPUs (AMD EPYC)."]}